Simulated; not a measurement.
{"formula": "KGdW2O8", "space_group": "C2/c", "property": "phonon spectrum", "method": {"name": "harmonic phonons by finite displacements in r²SCAN", "program": "Our DFT code for the forces and phonopy 4.13 for the interpolation, with our own scripts for the force constants and sums", "known_error": "In our tests of r²SCAN, 11 of 136 crystals with a measured structure had an imaginary mode, and in 7 crystals whose lowest mode was at 20i to 73i cm⁻¹, VASP's lay within 9 cm⁻¹ of it."}, "notes": ["The force constants are from frozen waves at 6 distinct wavevectors, on a superlattice that is at least 13 Å across.", "The LO–TO splitting is from Born charges and ε∞ found by perturbation theory in our DFT code with PBEsol+U, on the crystal as relaxed in PBEsol+U, with a U of 6.2 eV on W, so the longitudinal modes and the highest frequency are less sure than the rest.", "The optical frequencies at Γ are without the shift of the longitudinal modes.", "The zone's boundary is listed only where a wave doubles the cell.", "The dispersion's lines are in the reciprocal axes of the conventional cell, and run from Γ up to the wave that doubles the primitive cell. A point with * is interpolated, which is least sure for the lowest branches, and can make a real mode imaginary. At ζ = 0 the longitudinal modes have their shift for that direction.", "A negative frequency is an imaginary one.", "Wavevectors q are in the reciprocal axes of the conventional cell. After ≡ comes the shortest equivalent one.", "The values leave out spin–orbit coupling.", "The remaining notes are on the crystal's structure and ground state.", "A real form can lie above another if it is made at high pressure or temperature. DFT can also misrank two forms, as r²SCAN puts rutile above anatase, and hcp Co above bcc.", "In a wide-gap oxide of Ti, V, Nb, Ta, Mo or W, the gap in r²SCAN is typically 0 to 15% below the measured edge of absorption, by our tests.", "r²SCAN can choose the wrong magnetic order, or give one to a crystal that really has none."], "caution": "Some of these results are doubtful; see the notes after them.", "values": {"has_imaginary_modes": null, "highest_frequency_cm-1": 959, "optical_frequencies_at_gamma_cm-1": [42, 67, 92, 93, 104, 106, 113, 115, 118, 123, 124, 127, 131, 136, 154, 157, 160, 169, 178, 184, 189, 200, 204, 216, 227, 228, 238, 244, 264, 267, 268, 290, 291, 293, 305, 312, 331, 338, 349, 349, 364, 369, 376, 384, 398, 435, 436, 460, 460, 465, 482, 507, 527, 528, 562, 605, 609, 634, 635, 736, 756, 782, 787, 804, 865, 888, 911, 916, 924], "highest_longitudinal_frequency_at_gamma_cm-1": 944, "frequencies_at_zone_boundary_cm-1": {"q = (1, 0, 0) ≡ (0, 1, 0)": [-12, 42, 66, 73, 81, 89, 93, 106, 106, 110, 112, 117, 122, 122, 131, 132, 137, 143, 148, 152, 166, 179, 194, 194, 210, 213, 215, 225, 227, 238, 246, 262, 267, 269, 274, 281, 301, 308, 313, 321, 332, 332, 347, 359, 360, 364, 402, 406, 438, 451, 460, 472, 473, 499, 529, 531, 553, 600, 609, 634, 637, 656, 745, 747, 762, 786, 808, 887, 903, 916, 924, 959], "q = (1, 0, 1/2)": [40, 40, 85, 85, 88, 88, 94, 94, 107, 107, 119, 119, 121, 121, 129, 129, 140, 140, 156, 156, 169, 169, 190, 190, 203, 203, 221, 221, 227, 227, 240, 240, 278, 278, 291, 291, 311, 311, 321, 321, 335, 335, 357, 357, 366, 366, 404, 404, 449, 449, 464, 464, 485, 485, 527, 527, 561, 561, 618, 618, 716, 716, 725, 725, 776, 776, 859, 859, 895, 895, 946, 946], "q = (1/2, 1/2, 0)": [50, 60, 60, 72, 90, 99, 101, 104, 110, 112, 120, 120, 124, 130, 130, 138, 142, 143, 158, 158, 172, 181, 182, 187, 198, 202, 208, 216, 225, 228, 230, 264, 271, 271, 278, 285, 293, 310, 316, 325, 334, 338, 347, 363, 372, 388, 391, 398, 440, 442, 460, 468, 477, 489, 517, 534, 537, 606, 617, 626, 637, 670, 741, 750, 774, 798, 804, 878, 910, 921, 921, 943], "q = (0, 0, 1/2)": [51, 51, 62, 62, 86, 86, 104, 104, 105, 105, 125, 125, 127, 127, 140, 140, 143, 143, 160, 160, 165, 165, 173, 173, 200, 200, 216, 216, 231, 231, 248, 248, 276, 276, 297, 297, 312, 312, 336, 336, 352, 352, 363, 363, 384, 384, 398, 398, 443, 443, 460, 460, 471, 471, 515, 515, 539, 539, 607, 607, 703, 703, 745, 745, 795, 795, 863, 863, 899, 899, 920, 920], "q = (1/2, 1/2, 1/2)": [63, 65, 83, 84, 99, 100, 103, 104, 112, 115, 122, 122, 128, 130, 136, 143, 148, 150, 155, 162, 165, 166, 183, 185, 193, 195, 199, 200, 225, 227, 234, 236, 269, 281, 287, 293, 315, 323, 325, 329, 334, 343, 350, 357, 373, 382, 400, 404, 447, 449, 458, 470, 478, 479, 522, 523, 548, 583, 608, 614, 709, 711, 725, 734, 785, 796, 842, 854, 908, 910, 928, 934]}, "dispersion_cm-1": {"(ζ, 0, 0)": {"ζ = 0": [0, 0, 0, 42, 67, 92, 93, 104, 106, 113, 118, 119, 123, 126, 127, 131, 136, 154, 160, 169, 178, 178, 184, 189, 200, 204, 217, 227, 228, 238, 244, 264, 268, 269, 291, 291, 293, 305, 312, 331, 338, 349, 355, 369, 376, 384, 391, 398, 436, 437, 460, 460, 472, 482, 507, 527, 528, 605, 609, 630, 634, 695, 736, 756, 782, 788, 804, 865, 911, 917, 924, 944], "ζ = 1/2*": [47, 53, 74, 81, 82, 90, 97, 99, 105, 111, 120, 123, 125, 128, 131, 134, 136, 147, 158, 168, 171, 174, 188, 189, 202, 202, 208, 214, 226, 229, 231, 263, 269, 269, 280, 284, 291, 309, 317, 330, 335, 338, 350, 364, 370, 387, 393, 401, 440, 444, 456, 468, 475, 490, 518, 536, 542, 607, 609, 628, 636, 680, 740, 753, 769, 799, 801, 889, 903, 909, 923, 950], "ζ = 1": [-12, 42, 66, 73, 81, 89, 93, 106, 106, 110, 112, 117, 122, 122, 131, 132, 137, 143, 148, 152, 166, 179, 194, 194, 210, 213, 215, 225, 227, 238, 246, 262, 267, 269, 274, 281, 301, 308, 313, 321, 332, 332, 347, 359, 360, 364, 402, 406, 438, 451, 460, 472, 473, 499, 529, 531, 553, 600, 609, 634, 637, 656, 745, 747, 762, 786, 808, 887, 903, 916, 924, 959]}, "(0, ζ, 0)": {"ζ = 0": [0, 0, 0, 42, 67, 92, 93, 104, 106, 113, 115, 118, 123, 124, 128, 131, 136, 157, 160, 169, 178, 183, 189, 200, 204, 208, 217, 227, 228, 238, 244, 266, 267, 268, 290, 291, 293, 305, 313, 331, 338, 349, 349, 364, 369, 376, 398, 407, 435, 436, 460, 465, 473, 489, 507, 528, 562, 576, 605, 609, 634, 635, 739, 756, 782, 787, 804, 888, 907, 917, 924, 942], "ζ = 1/2*": [40, 46, 48, 65, 76, 77, 92, 94, 108, 114, 116, 119, 120, 124, 128, 131, 134, 149, 155, 161, 165, 190, 196, 200, 203, 209, 221, 223, 229, 232, 245, 265, 269, 269, 281, 285, 299, 304, 312, 326, 335, 338, 348, 362, 365, 368, 401, 404, 435, 446, 463, 468, 475, 492, 518, 524, 556, 585, 607, 629, 636, 643, 740, 750, 773, 794, 799, 890, 905, 916, 924, 950], "ζ = 1": [-12, 42, 66, 73, 81, 89, 93, 106, 106, 110, 112, 117, 122, 122, 131, 132, 137, 143, 148, 152, 166, 179, 194, 194, 210, 213, 215, 225, 227, 238, 246, 262, 267, 269, 274, 281, 301, 308, 313, 321, 332, 332, 347, 359, 360, 364, 402, 406, 438, 451, 460, 472, 473, 499, 529, 531, 553, 600, 609, 634, 637, 656, 745, 747, 762, 786, 808, 887, 903, 916, 924, 959]}, "(0, 0, ζ)": {"ζ = 0": [0, 0, 0, 42, 67, 92, 93, 104, 106, 113, 115, 118, 123, 127, 129, 131, 136, 154, 159, 161, 169, 178, 184, 200, 204, 211, 217, 227, 228, 238, 256, 264, 268, 285, 291, 293, 305, 312, 331, 337, 338, 349, 359, 369, 376, 384, 398, 407, 436, 454, 460, 460, 467, 482, 507, 527, 528, 562, 605, 609, 634, 731, 736, 756, 782, 804, 858, 865, 895, 911, 917, 924], "ζ = 1/4*": [28, 31, 50, 61, 81, 86, 87, 105, 109, 114, 119, 122, 123, 127, 128, 138, 140, 151, 157, 161, 165, 174, 176, 193, 201, 209, 212, 223, 231, 232, 246, 260, 275, 279, 295, 297, 304, 317, 327, 341, 343, 352, 359, 364, 380, 389, 393, 404, 436, 455, 457, 460, 467, 478, 510, 521, 534, 551, 606, 609, 660, 729, 736, 752, 786, 802, 860, 865, 895, 907, 918, 923], "ζ = 1/2": [51, 51, 62, 62, 86, 86, 104, 104, 105, 105, 125, 125, 127, 127, 140, 140, 143, 143, 160, 160, 165, 165, 173, 173, 200, 200, 216, 216, 231, 231, 248, 248, 276, 276, 297, 297, 312, 312, 336, 336, 352, 352, 363, 363, 384, 384, 398, 398, 443, 443, 460, 460, 471, 471, 515, 515, 539, 539, 607, 607, 703, 703, 745, 745, 795, 795, 863, 863, 899, 899, 920, 920]}}, "density_of_states": {"bin_width_cm-1": 50, "percent_of_modes": [1, 9, 15, 10, 9, 7, 9, 6, 4, 6, 4, 1, 4, 1, 3, 3, 1, 2, 5, 0], "percent_imaginary": "<0.1"}, "mean_frequency_cm-1": null, "zero_point_energy_meV_per_atom": null, "vibrational_entropy_J_per_K_mol_atoms": null, "isochoric_heat_capacity_J_per_K_mol_atoms": null}, "structure": {"cell": {"a": 8.372, "b": 10.141, "c": 7.587, "beta": 90.9}, "sites": [["K", "4e", 0, 0.1828, 0.25], ["Gd", "4e", 0, 0.7528, 0.25], ["W", "8f", 0.1929, 0.5004, 0.4828], ["O", "8f", -0.0043, 0.3801, 0.0195], ["O", "8f", 0.1764, 0.1238, 0.9266], ["O", "8f", 0.1728, 0.1299, 0.5662], ["O", "8f", 0.1825, 0.4351, 0.7522]], "relaxed_in": "r²SCAN", "starting_structure": "a calculated one from the Materials Project"}, "ground_state": {"method": "r²SCAN", "program": "our DFT code", "energy_above_hull_meV_per_atom": 6, "magnetic_order": "ferromagnetic", "kind_of_order_is_decided_in_this_method": false}, "notes_on_the_results": {"notes": ["It isn't settled whether any mode is imaginary. The lowest calculated mode is 12i cm⁻¹ at the zone-boundary point q = (1, 0, 0) ≡ (0, 1, 0). That mode's stiffness is within the calculation's noise of zero. It has 87% of its kinetic energy on O and 13% on W. O moves furthest.", "The sums over the modes don't count as values, since they need every mode to be real, which is in doubt. With every imaginary mode taken as a real one of the same size, the sums over the zone give a mean frequency of 361 cm⁻¹, a zero-point energy of 67.1 meV per atom, and at 298 K an entropy of 21.4 and a heat capacity of 18.9 J/(K·mol of atoms). The lowest gap in the spectrum runs from 407 to 434 cm⁻¹.", "The forces are those of its calculated ferromagnetic order at 0 K.", "The remaining notes are on the crystal's structure and ground state.", "The crystal lies 6 meV per atom above another structure of this formula, one built by analogy with a form of KSmW₂O₈, in space group C2/m.", "The magnetic order is undecided, since the lowest states are too close to rank with confidence."]}, "run_times": {"this_property": ["Our DFT code, r²SCAN single point (24 atoms, 32 k-points, spin-polarised): 40 s on 4 vCPUs (AMD EPYC).", "Our DFT code, r²SCAN single point, 169 runs (spin-polarised): from 12 s (24 atoms, 32 k-points) to 61 s (48 atoms, 16 k-points) on 16 vCPUs (AMD EPYC), summing to 97 min.", "Our DFT code, PBEsol+U single point (24 atoms, 32 k-points, spin-polarised): 28 s on 4 vCPUs (AMD EPYC).", "Our DFT code, PBEsol+U relaxation, 2 runs (24 atoms, spin-polarised): 25 s (128 k-points, 2 steps) and 30 s (32 k-points, 13 steps) on 16 vCPUs (AMD EPYC).", "Our DFT code, PBEsol+U single point with band energies, 3 runs (24 atoms, 128 k-points, spin-polarised): from 25 s (bands at 49 k-points) to 41 s (bands at 78 k-points) on 16 vCPUs (AMD EPYC), summing to 1.7 min.", "Our DFT code, PBEsol+U DFPT permittivity and Born charges with their ground state (24 atoms, 32 k-points, further k-points of its own for the field's response, spin-polarised): 73 s on 16 vCPUs (AMD EPYC).", "phonopy, phonon spectrum and thermal properties from given force constants (24 atoms): 6 s on 4 vCPUs (AMD EPYC).", "phonopy, phonon density of states from given force constants (24 atoms): 3 s on 4 vCPUs (AMD EPYC).", "phonopy, phonon dispersion from given force constants (24 atoms): 2 s on 4 vCPUs (AMD EPYC).", "Together these used 27 vCPU-hours."]}}